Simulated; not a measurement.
{"formula": "Cs3Ca2NpS6", "space_group": "C2/m", "property": "magnetic ground state among collinear orders", "method": {"name": "r²SCAN+rVV10", "program": "dft", "known_error": "On compounds of Ce, Yb and the actinides in our tests, it told rightly whether a magnet has a net moment or is an antiferromagnet in 29 of 41, and gave moments to 30 of 43 that have no magnetic order."}, "notes": ["The moments are spins alone, and a site's is that within a sphere whose radius is about 0.4 of its atom's shortest bond.", "A label such as S1 counts that element's sites, in the structure's order.", "The values with spin–orbit coupling rest on a further run, with no atom moved and the spins started along c. All the others leave it out. A small change in an actinide's spin doesn't show that the coupling matters little.", "A partly filled 5f shell has several states in r²SCAN, and a calculation can end in one that is up to 0.1 eV per atom above the lowest, with another gap and another ranking of the magnetic orders.", "The moments on neptunium are the spins alone, without the orbital moment, which opposes the spin and is usually as large or larger. The real moments on neptunium, and their order, may be quite different, or they may vanish.", "r²SCAN puts the filled 5f levels of neptunium too high and the empty ones too low, so the real gap may be much wider than r²SCAN's."], "caution": "Some of these results are doubtful; see the notes after them.", "values": {"magnetic_order": "ferromagnetic", "kind_of_order_is_decided_in_this_method": false, "net_moment_μB_per_formula_unit": 2.0, "magnetisation_T": 0.067, "site_moments_μB": {"Np": 2.39, "S1": -0.08, "S2": -0.08}, "with_spin_orbit": {"sizes_of_spin_moments_μB": {"Np": 2.19}, "net_spin_moment_μB_per_formula_unit": 1.9}, "without_it_on_the_same_k_points": {"sizes_of_spin_moments_μB": {"Np": 2.39}, "net_spin_moment_μB_per_formula_unit": 2.0}, "list_of_orders_from_another_structure_or_filling": [{"order": "spins opposed in 2/3 of the Np–Np pairs at 7.10 Å and all at 8.34 Å", "energy_meV_per_magnetic_atom": -25}, {"order": "spins opposed in none of the Np–Np pairs at 7.10 Å and all at 8.34 Å", "energy_meV_per_magnetic_atom": -0.6}, {"order": "parallel spins", "energy_meV_per_magnetic_atom": 0}, {"order": "spins opposed in 2/3 of the Np–Np pairs at 7.10 Å and none at 8.34 Å", "energy_meV_per_magnetic_atom": 22}]}, "structure": {"cell": {"a": 7.109, "b": 12.33, "c": 8.315, "beta": 106.53}, "sites": [["Cs", "2a", 0, 0, 0], ["Cs", "4g", 0, 0.3253, 0], ["Ca", "4h", 0, 0.1658, 0.5], ["Np", "2d", 0, 0.5, 0.5], ["S", "4i", 0.2529, 0, 0.6863], ["S", "8j", 0.2151, 0.3446, 0.6813]], "relaxed_in": "r²SCAN+rVV10", "starting_structure": "a calculated one from the Alexandria database"}, "ground_state": {"method": "r²SCAN+rVV10", "program": "dft", "energy_above_hull_meV_per_atom": 15}, "notes_on_the_results": {"notes": ["By their coarse meshes of k-points, the list's energies can be several meV off.", "The magnetic order is undecided, since the lowest states are too close to rank with confidence. One of them has opposed spins and no net moment, and the values are for another.", "This is the lowest state found from seven collinear starts. The list's distances and energies, per Np, are from rougher runs with fewer k-points, on the structure to which parallel spins first relaxed. With the two compared states relaxed and with the full k-points, the best other state lies 0.2 meV per Np higher. The gap depends on the order: in r²SCAN+rVV10 and on the same k-points, another state, with opposed spins and no net moment, has a gap that is 0.08 eV wider. The list leaves out further states, from +22 up.", "Parallel spins gain 31 meV per Np by a distortion that changes the crystal's symmetry, to which an opposed order led, and the comparison allows for that. Much of that gain may come from another filling of the f orbitals, and not from the atoms' moves.", "A distortion to a lower symmetry strains the crystal by up to 0.3% and shifts atoms by up to 0.01 Å, which is averaged out in the structure that is given.", "The list is from before parallel spins gained 31 meV per Np, so its differences hold much of that gain, and aren't couplings of the spins."]}}